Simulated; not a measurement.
{"conductor": "Mo (bcc)", "grain_boundary": "asymmetric 35.4° boundary (1 -4 1)/(-11 -4 5) (Σ27)", "guest": "O", "series": ["One O atom in each repeat of the asymmetric 35.4° boundary (1 -4 1)/(-11 -4 5) (Σ27) of Mo (bcc)"], "method_of_the_energies": "Plane-wave PAW DFT in our DFT code, at 0 K, without vibrations or spin–orbit coupling. The periodic cell has 250 atoms, and two boundaries about 16 Å apart, which an inversion makes alike. r²SCAN relaxed its atoms (to 0.015 eV/Å, on a coarser mesh, and without the program's test for saddles) and its third vector. The energies are single points on a mesh of 16 k-points in the whole zone, in a single layer along the normal, with a Gaussian smearing of 0.15 eV extrapolated to none, and with the search for lower electronic states on. Those in PBEsol and RPBE are on r²SCAN's structures, scaled evenly to each method's own bulk volume. The plane waves fade out smoothly around 540 eV in r²SCAN, 510 eV in PBEsol and 510 eV in RPBE. The segregation energy is the cost of moving the guest to the boundary from the perfect crystal, so a negative one favours the boundary. In the perfect crystal the guest has the lowest of 3 forms that r²SCAN relaxed, in holes that a learned potential proposed or in an atom's place. That cell is fixed, and has 144 sites and 64 k-points. Any of the host's atoms that are gained or lost count at the bulk's energy. The clean boundary has the same cutoffs and k-points.", "method_of_the_resistance": "Landauer transmission at zero bias between two semi-infinite perfect crystals, from plane-wave PAW DFT in our DFT code, in r²SCAN, PBEsol and LAK (the meta-GGA of Lebeda, Aschebrock and Kümmel), all on one structure. The junction's potential comes from a slab of 367 atoms, with about 15 Å or more of each crystal, k-points that span 38 Å or more, a Gaussian smearing of 0.1 eV and no search for lower electronic states. Each crystal's potential comes from a bulk run of its own. The plane waves fade out smoothly around 540 eV in r²SCAN, 510 eV in PBEsol and 570 eV in LAK. The conductance per area, G, is averaged over the electrons' energies at 300 K, with the atoms at rest, and is summed over 42 inequivalent k-points in r²SCAN, on a fixed mesh of 10×8. With G₁ and G₂ the perfect crystals' ballistic conductances, the specific resistance is 1/G − (1/G₁ + 1/G₂)/2, a formula that takes the arriving electrons' directions to be randomised. 1 fΩ m² is 10⁻¹⁵ Ω m². The junction is one boundary of the periodic cell, cut midway to the next on each side, and not relaxed again. The program's second, refined self-consistent run was left out.", "structure_found_by": "The clean boundary is the lowest that r²SCAN relaxed after a search on learned potentials. The learned potential PET-MAD relaxed one O atom in each of 211 of the boundary's holes, which gave 87 unlike sites that lie within 4 Å of its plane and beside a disturbed atom. This series takes that potential's three lowest, and others spread evenly over its ranks. This one was number 64 from the lowest, and r²SCAN relaxed it, with no annealing. The guests repeat with the cell.", "tests": "For three lone O and C atoms at such boundaries in Ru and Cu, finer meshes at the boundary changed the segregation energy by at most 0.025 eV (2.5%). A finer sum over k-points, with 15 Å of each crystal in place of 11, changed the added resistance by at most 3% of itself. Thicker grains weren't tested with a guest. Without one, grains about 1.7 times as thick changed the resistance by 7% in MoSi2, by 4% in Cu and by under 2% in seven other conductors. On 15 ordered grain boundaries in 11 conductors, 25 Å of each crystal in the slab changed the resistance by at most 0.5%. As a second code, SIESTA with TBtrans repeated 21 of our smaller general boundaries and faults in PBEsol, on the same structures and by the same formula. Of those, 9 had guests, and all were drawn at random. Our DFT code's whole resistance differed from SIESTA's by a median 0.9%, and by at most 19%.", "lab_check": "We found no usable measurement of what a known amount of an impurity adds to a boundary's resistance. On elemental metals' clean boundaries this method missed its lab check, as in earlier studies, since real polycrystals resisted up to several times as much. These energies haven't been compared with measurements.", "geometry": {"chosen": "At random, from the boundaries with unlike planes on the two sides that fit a small periodic cell, are turned by over 15° and lie over 10° from a symmetric one, leaving out those near Σ3 to Σ11. It stands for a general boundary, but isn't a draw from a real film's.", "lower grain": {"plane": "(1 -4 1)", "along_x": "[-1 -1 -3]"}, "upper grain": {"plane": "(-11 -4 5)", "along_x": "[-1 -1 -3]"}, "disorientation_deg": 35.4, "that_smallest_equivalent_rotation's_axis_from_the_boundary's_normal_deg": 18, "sigma": 27, "largest_strain_of_either_grain_in_the_plane_percent": 0.0, "r²SCAN_lattice_constants_A": [3.151, 3.151, 3.151]}, "doubts": ["Some of these results are doubtful; see the notes after them."], "guests_per_nm2": 0.79, "segregation_energy_eV": {"r²SCAN": -1.26, "PBEsol": -1.42, "RPBE": -1.35}, "resistance": {"r²SCAN": {"specific_resistance_fOhm_m2": 1.08, "conductance_per_fOhm_m2": 0.5253, "perfect_crystal's_ballistic_conductance_per_fOhm_m2": {"lower grain": 1.23, "upper grain": 1.21}, "percent_of_channels_reflected": {"lower grain": 57.2, "upper grain": 56.6}, "percent_that_must_reflect_for_want_of_a_channel_at_the_same_wavevector_of_this_cell": {"lower grain": 3.0, "upper grain": 2.0}, "change_in_the_resistance_on_every_other_k_point_percent": -0.5}, "PBEsol": {"specific_resistance_fOhm_m2": 1.03, "conductance_per_fOhm_m2": 0.5471, "perfect_crystal's_ballistic_conductance_per_fOhm_m2": {"lower grain": 1.27, "upper grain": 1.25}, "percent_of_channels_reflected": {"lower grain": 56.9, "upper grain": 56.3}, "percent_that_must_reflect_for_want_of_a_channel_at_the_same_wavevector_of_this_cell": {"lower grain": 3.0, "upper grain": 2.0}, "change_in_the_resistance_on_every_other_k_point_percent": 0.0}, "LAK": {"specific_resistance_fOhm_m2": 1.15, "conductance_per_fOhm_m2": 0.4998, "perfect_crystal's_ballistic_conductance_per_fOhm_m2": {"lower grain": 1.19, "upper grain": 1.16}, "percent_of_channels_reflected": {"lower grain": 57.9, "upper grain": 57.1}, "percent_that_must_reflect_for_want_of_a_channel_at_the_same_wavevector_of_this_cell": {"lower grain": 4.0, "upper grain": 2.0}, "change_in_the_resistance_on_every_other_k_point_percent": -0.9}}, "its_range_across_methods_as_percent_of_their_mean": 10.7, "resistivity_that_one_such_boundary_across_a_line_every_10_nm_would_add_uOhm_cm": {"r²SCAN": 10.8, "PBEsol": 10.3, "LAK": 11.5}, "the_clean_boundary": {"r²SCAN_energy_J_m2": 2.17, "specific_resistance_fOhm_m2": {"r²SCAN": 0.944, "PBEsol": 0.908, "LAK": 0.996}}, "added_resistance": {"fOhm_m2": {"r²SCAN": 0.139, "PBEsol": 0.125, "LAK": 0.154}, "as_percent_of_the_clean": {"r²SCAN": 14.7, "PBEsol": 13.8, "LAK": 15.4}, "agreement": "Every method has the resistance rise.", "fOhm_m2_on_every_other_k_point": {"r²SCAN": 0.135, "PBEsol": 0.124, "LAK": 0.149}}, "the_boundary": {"about": "In r²SCAN, against the perfect crystal with as many atoms. An atom is disturbed if its dozen or so nearest neighbours lie, as a root mean square, over 0.27 Å from their places on either side. Those counts, the distances and the holes are of the host's atoms alone. A guest's neighbours reach to 1.25 times its shortest bond to another element, allowing for the atoms' sizes.", "guests": [{"height_over_the_boundary's_plane_A": 2.7, "neighbours_A": [["Mo", 2.04], ["Mo", 2.05], ["Mo", 2.12], ["Mo", 2.19], ["Mo", 2.19]], "Voronoi_volume_A3": 10.7, "Bader_charge_e": -1.26}], "the_guest_in_the_bulk": {"sort": "an added atom", "neighbours_A": [["Mo", 1.94], ["Mo", 1.94], ["Mo", 2.12], ["Mo", 2.2], ["Mo", 2.28], ["Mo", 2.42]], "Voronoi_volume_A3": 9.8, "Bader_charge_e": -1.28}, "farthest_that_a_host_atom_moved_A": 0.97, "with_the_guests": {"repeat's_area_A2": 126.3, "excess_volume_A3_per_A2": 0.3, "disturbed_atoms_per_nm2": 35.6, "thickness_of_their_layer_A": 7.1, "change_in_pairs_within_3.8_A_per_nm2": {"Mo–Mo": -6.3}, "shortest_distances_A": {"Mo–Mo": {"here": 2.43, "in_the_bulk": 2.73}}, "roomiest_hole's_distance_to_its_atoms_A": {"here": 2.21, "in_the_bulk": 1.76}}, "clean": {"repeat's_area_A2": 126.3, "excess_volume_A3_per_A2": 0.23, "disturbed_atoms_per_nm2": 28.5, "thickness_of_their_layer_A": 4.8, "change_in_pairs_within_3.8_A_per_nm2": {"Mo–Mo": -9.5}, "shortest_distances_A": {"Mo–Mo": {"here": 2.41, "in_the_bulk": 2.73}}, "roomiest_hole's_distance_to_its_atoms_A": {"here": 2.3, "in_the_bulk": 1.76}}}, "structure": {"repeat_in_the_plane_A": [[10.4499, 0.0, 0.0], [0.475, 12.0915, 0.0]], "lower_crystal": {"fills_the_heights_below_A": 0.0, "vectors_A": [[-1.9, -4.0305, 0.0], [5.225, 0.0, 0.0], [-2.85, -1.1196, 0.7426]], "atoms_A": [["Mo", 2.612, 8.621, -0.371]]}, "atoms_between_A": [["Mo", 8.308, 3.485, 0.345], ["Mo", 3.084, 3.486, 0.346], ["Mo", 1.659, 11.53, 0.371], ["Mo", 6.885, 11.53, 0.372], ["Mo", 10.212, 7.491, 0.378], ["Mo", 4.988, 7.489, 0.382], ["Mo", 0.233, 2.37, 1.077], ["Mo", 5.458, 2.369, 1.08], ["Mo", 7.36, 6.378, 1.129], ["Mo", 9.261, 10.396, 1.129], ["Mo", 4.038, 10.397, 1.13], ["Mo", 2.136, 6.38, 1.134], ["Mo", 7.833, 1.242, 1.82], ["Mo", 2.609, 1.242, 1.823], ["Mo", 9.73, 5.268, 1.864], ["Mo", 4.506, 5.268, 1.873], ["Mo", 6.414, 9.276, 1.887], ["Mo", 1.187, 9.276, 1.89], ["Mo", 10.214, 0.109, 2.574], ["Mo", 4.991, 0.109, 2.576], ["Mo", 6.882, 4.162, 2.611], ["Mo", 1.658, 4.163, 2.62], ["Mo", 8.783, 8.153, 2.648], ["Mo", 3.562, 8.153, 2.649], ["Mo", 9.24, 3.052, 3.301], ["Mo", 4.018, 3.053, 3.306], ["Mo", 2.608, 11.069, 3.317], ["Mo", 7.83, 11.066, 3.318], ["Mo", 0.707, 7.049, 3.378], ["Mo", 5.93, 7.047, 3.386], ["Mo", 6.4, 1.931, 3.985], ["Mo", 1.18, 1.927, 3.986], ["Mo", 10.21, 9.949, 4.099], ["Mo", 4.982, 9.952, 4.098], ["Mo", 8.304, 5.929, 4.14], ["Mo", 3.087, 5.932, 4.153], ["Mo", 8.791, 0.778, 4.708], ["Mo", 3.565, 0.793, 4.713], ["Mo", 0.21, 4.836, 4.835], ["Mo", 5.427, 4.838, 4.858], ["Mo", 7.357, 8.823, 4.871], ["Mo", 2.135, 8.829, 4.871], ["Mo", 1.21, 11.751, 5.507], ["Mo", 6.428, 11.741, 5.513], ["Mo", 9.743, 7.712, 5.652], ["Mo", 4.52, 7.701, 5.662], ["Mo", 7.759, 3.773, 5.673], ["Mo", 2.544, 3.807, 5.712], ["Mo", 10.097, 2.612, 6.163], ["Mo", 4.861, 2.624, 6.178], ["Mo", 3.552, 10.646, 6.269], ["Mo", 8.782, 10.637, 6.272], ["Mo", 1.604, 6.59, 6.377], ["Mo", 6.835, 6.58, 6.398], ["Mo", 7.371, 1.52, 6.746], ["Mo", 2.153, 1.553, 6.764], ["Mo", 5.945, 9.557, 7.068], ["Mo", 0.72, 9.564, 7.079], ["Mo", 9.428, 5.36, 7.225], ["Mo", 4.174, 5.365, 7.307], ["Mo", 4.612, 0.367, 7.596], ["Mo", 9.86, 0.361, 7.611], ["Mo", 3.009, 8.14, 7.759], ["Mo", 8.214, 8.158, 7.78], ["Mo", 0.61, 2.953, 8.563], ["Mo", 5.886, 2.85, 8.581], ["Mo", 7.155, 0.025, 8.674], ["Mo", 1.941, 0.103, 8.707], ["Mo", 0.309, 7.643, 8.795], ["Mo", 8.476, 2.918, 8.826], ["Mo", 6.857, 5.341, 8.885], ["Mo", 5.477, 7.634, 8.929], ["Mo", 1.816, 5.381, 8.943], ["Mo", 3.241, 3.038, 8.946], ["Mo", 4.087, 10.092, 9.024], ["Mo", 9.313, 10.091, 9.041], ["Mo", 9.279, 5.458, 9.789], ["Mo", 4.477, 0.778, 10.033], ["Mo", 9.702, 0.792, 10.04], ["Mo", 1.178, 10.487, 10.098], ["Mo", 6.399, 10.431, 10.101], ["Mo", 4.04, 5.851, 10.335], ["Mo", 2.612, 8.159, 10.365], ["Mo", 7.826, 8.087, 10.399], ["Mo", 5.456, 3.607, 10.903], ["Mo", 0.258, 3.566, 10.941], ["O", 9.619, 7.016, 11.072], ["Mo", 6.88, 1.279, 11.075], ["Mo", 1.669, 1.294, 11.099], ["Mo", 3.537, 11.029, 11.408], ["Mo", 8.744, 11.037, 11.413], ["Mo", 5.0, 8.676, 11.563], ["Mo", 10.289, 8.861, 11.618], ["Mo", 6.382, 6.349, 11.717], ["Mo", 1.16, 6.363, 11.723], ["Mo", 7.854, 4.101, 11.938], ["Mo", 2.627, 4.144, 11.955], ["Mo", 4.017, 1.818, 12.331], ["Mo", 9.23, 1.8, 12.358], ["Mo", 5.924, 11.543, 12.592], ["Mo", 0.715, 11.586, 12.612], ["Mo", 2.152, 9.227, 12.817], ["Mo", 7.356, 9.218, 12.817], ["Mo", 3.574, 6.912, 13.01], ["Mo", 8.781, 6.879, 13.016], ["Mo", 4.977, 4.651, 13.246], ["Mo", 10.211, 4.605, 13.29], ["Mo", 6.411, 2.318, 13.538], ["Mo", 1.201, 2.315, 13.562], ["Mo", 7.824, -0.013, 13.816], ["Mo", 3.087, 12.076, 13.818], ["Mo", 4.521, 9.738, 14.064], ["Mo", 9.742, 9.743, 14.069], ["Mo", 5.94, 7.446, 14.282], ["Mo", 0.722, 7.453, 14.282], ["Mo", 7.357, 5.151, 14.482], ["Mo", 2.133, 5.159, 14.493], ["Mo", 8.779, 2.848, 14.755], ["Mo", 3.558, 2.859, 14.754], ["Mo", 4.975, 0.517, 15.024], ["Mo", 10.209, 0.519, 15.038], ["Mo", 6.881, 10.281, 15.287], ["Mo", 1.667, 10.288, 15.297], ["Mo", 3.085, 7.969, 15.528], ["Mo", 8.311, 7.963, 15.533]], "upper_crystal": {"fills_the_heights_above_A": 15.644, "vectors_A": [[-5.225, 0.0, 0.0], [-0.475, -12.0915, 0.0], [1.425, -2.3138, 0.2475]], "atoms_A": [["Mo", 8.309, 7.983, 15.52]]}}, "notes_on_the_results": {"doubts": ["The host has changed its form, which the added resistance includes. With the guests taken out again, r²SCAN relaxes it to 0.06 eV a repeat above the clean form, where it has 1.02 fΩ m² against the clean form's 0.944."]}, "run_times": ["relaxations of the guest in the boundary's holes, on the learned potential PET-MAD (250 atoms): 945 s on 32 vCPUs (AMD EPYC).", "r²SCAN relaxation of the boundary with its guest, in our DFT code (250 atoms): 37 s on one H200.", "r²SCAN single points of the grains' perfect crystals, in our DFT code, 2 runs (1 atoms): 8 to 16 s each on one H200.", "r²SCAN relaxation of the clean boundary, in our DFT code (248 atoms): 13 s on one H200.", "relaxations of the guest in the perfect crystal's holes, on the learned potential PET-MAD (145 atoms): 72 s on 32 vCPUs (AMD EPYC).", "r²SCAN relaxation of the guest in the perfect crystal, in our DFT code, 3 runs (144 to 145 atoms): 22 to 33 s each on one H200.", "r²SCAN single point of the perfect supercell, in our DFT code, 2 runs (144 atoms): 8 to 79 s each on one H200.", "r²SCAN single point of the guest in the perfect crystal, in our DFT code (145 atoms): 90 s on one H200.", "PBEsol relaxation of the bulk, in our DFT code (1 atoms): 7 s on 16 vCPUs (AMD EPYC).", "PBEsol single point of the guest in the perfect crystal, in our DFT code (145 atoms): 57 s on one H200.", "PBEsol single point of the perfect supercell, in our DFT code (144 atoms): 38 s on one H200.", "RPBE relaxation of the bulk, in our DFT code (1 atoms): 9 s on 16 vCPUs (AMD EPYC).", "RPBE single point of the guest in the perfect crystal, in our DFT code (145 atoms): 58 s on one H200.", "RPBE single point of the perfect supercell, in our DFT code (144 atoms): 38 s on one H200.", "r²SCAN single point of the bicrystal with its guests, in our DFT code (250 atoms): 175 s on one H200.", "PBEsol single point of the bicrystal with its guests, in our DFT code (250 atoms): 102 s on one H100.", "PBEsol single points of the grains' perfect crystals, in our DFT code (1 atoms): 12 s on one H200.", "RPBE single point of the bicrystal with its guests, in our DFT code (250 atoms): 92 s on one H200.", "RPBE single points of the grains' perfect crystals, in our DFT code (1 atoms): 26 s on one H200.", "r²SCAN single point of the bicrystal, in our DFT code (248 atoms): 186 s on one H200.", "PBEsol single point of the bicrystal, in our DFT code (248 atoms): 91 s on one H200.", "RPBE single point of the bicrystal, in our DFT code (248 atoms): 102 s on one H200.", "r²SCAN transmission in our DFT code, 3 runs (366 to 367 atoms): 337 to 344 s each on one H200.", "PBEsol transmission in our DFT code, 2 runs (366 to 367 atoms): 305 to 330 s each on one H200.", "LAK transmission in our DFT code, 2 runs (366 to 367 atoms): 377 to 398 s each on one H200.", "r²SCAN relaxation of the boundary with its guests taken out again, in our DFT code (248 atoms): 23 s on one H200."]}